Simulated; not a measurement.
{"formula": "RuGa2", "space_group": "Fddd", "property": "an error bar on a formation energy", "method": {"name": "BEEF-vdW's ensemble, starting from the crystal as relaxed in r²SCAN", "program": "VASP 6.6.1", "settings": {"compare": "elements"}, "run_in": "BEEF-vdW", "as_run": ["Energies in BEEF-vdW, by VASP. Each spread is one standard deviation over its ensemble of functionals, with the structures and densities held.", "The crystal was relaxed again in BEEF-vdW, without spin, as its ground state had no moments, and its volume grew by 4.7%."], "by_quantity": ["formation energy: BEEF-vdW, with its ensemble's spread"], "in_general": "The crystal, its elements and competing phases are relaxed in BEEF-vdW, which has an ensemble of variants (Wellendorff et al., 2012). All variants are GGAs with the same dispersion, so their spread misses shared errors. Of our 124 nonmagnetic compounds, 65% had a measured enthalpy within one spread. BEEF-vdW's formation enthalpies averaged 0.18 eV per atom too shallow for insulators, 0.12 for carbides, nitrides and borides, and about right for intermetallics. VASP gives the energies, their parts, forces and stresses, and ASE makes the ensemble's members from the parts. Our own scripts step the structures to their minima, take differences between phases, and work out the members' spread and shares."}, "notes": ["Energies in BEEF-vdW, by VASP. Each spread is one standard deviation over its ensemble of functionals, with the structures and densities held.", "It wasn't set against any competing phase."], "values": {"formation_energy_in_BEEF-vdW_in_eV_per_atom": -0.367, "spread_of_the_formation_energy_over_BEEF-vdW's_ensemble_in_eV_per_atom": 0.128}, "structure": {"origin_choice": 2, "cell": {"a": 4.726, "b": 8.186, "c": 8.682}, "sites": [["Ru", "8a", 0.125, 0.125, 0.125], ["Ga", "16f", 0.125, 0.4556, 0.125]], "relaxed_in": "r²SCAN", "starting_structure": "a calculated one from the Materials Project"}, "notes_on_the_results": {"notes": ["The crystal was relaxed again in BEEF-vdW, without spin, as its ground state had no moments, and its volume grew by 4.7%.", "Formation energy: −0.367 eV per atom, with a spread of 0.128, from hcp Ru (space group P6_3/mmc) and α-Ga (space group Cmce)."], "on_the_method": {"uncertainty_of_the_calculation": {"formation energy": "0.13 eV per atom"}}}, "run_times": {"this_calculation": ["VASP, BEEF-vdW single point, 2 runs (6 atoms): 30 s (4×4×4 k-mesh, light settings) and 95 s (500 k-points) on 16 vCPUs (AMD EPYC).", "The learned potential PET-OMat, finite-difference Hessian to precondition DFT's relaxation, 2 runs (6 atoms): 7 to 10 s each on 4 vCPUs (AMD EPYC).", "VASP, BEEF-vdW relaxation, 2 runs (6 atoms): 1.9 min (5×5×5 k-mesh, 4 steps) and 2.0 min (240 k-points, 3 steps) on 16 vCPUs (AMD EPYC).", "VASP, BEEF-vdW single point with its error ensemble, 3 runs: from 26 s (2 atoms, 4,719 k-points) to 2.6 min (4 atoms, 1,440 k-points) on 16 vCPUs, summing to 4.7 min.", "Together these used 2.9 vCPU-hours."]}}